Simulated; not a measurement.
{"material": "W(110) on KBr(001) (rock salt structure)", "family": "metal films on oxides and halides", "design": {"metal": "W(110)", "substrate": "KBr(001)"}, "interface": "W(110) on KBr(001) (rock salt structure)", "metal_structure": "bcc", "model": "A clean film on a clean face, at 0 K. It is strained to a common cell with at least six of its atoms to a layer, and never to a smaller one or a multiple of that, even where the two lattices match, so it usually meets the face at many different sites. The work of adhesion is the work to part them, or twice the metal's surface energy if that is less. The contact angle follows from it by the Young–Dupré equation.", "method": "r²SCAN+rVV10 with PAW at 450 eV, in the DFT code. The learned potential PET-MAD searched for the face's reconstruction and the film's placing, and DFT relaxed the lowest that it found, with the ceramic's lower half held and the film's outer layers rigid. There is no dipole correction. Each material's crystal and surface energy, and an insulator's band edges, were calculated once beforehand, and aren't among this design's timed runs.", "check_against_measurements": {"summary": "The work of adhesion was compared with published wetting, mostly read at second hand (Harding 1970, Ogino 1973, Li 1992, Gladkikh 2015, and others). Nearly all is of liquid drops, whose works were divided by 0.78, the median ratio of the liquids' measured tensions to the calculated surface energies. On 46 pairs, changes were 0.73 J/m² off, against 0.84 for predicting none, but changes of substrate alone were no better than predicting none, and Fe, Co and Ni on silica came out about 1 J/m² too low. So the least change is supported only for a change of metal. A single contact angle, fitted to all pairs, does better, at 0.60. Pairs that reacted in the laboratory were left out, though some are allowed here, such as Ti on MgO. The angle was not scored, and the height and the barrier are unchecked. Three pairs that were found later, on Y₂O₃ and BaTiO₃, were missed by 0.4 to 0.6 J/m², and leave those figures nearly as they are. Only 16 of the listed crystals were compared, so the rest are unchecked, as are films of Sb, Bi and compounds.", "properties": {"work of adhesion": {"bar": "missed, with an error in a change of 0.73 J/m² where at most 0.45 was allowed, and 73% of signs right where 80% were needed", "least_change_taken_as_resolved": "0.8 J/m²"}}, "failed": {"a work of adhesion's change between two substrates": "an error in a change of 0.68 J/m², against a bar of 0.45 and 0.60 for predicting no change"}}, "work_of_adhesion_J_per_m2": 0.45, "work_to_part_J_per_m2": 0.45, "work_to_part_before_sides_relax_J_per_m2": 0.55, "work_to_part_by_PET_MAD_J_per_m2": 0.15, "given_back_as_sides_relax_J_per_m2": {"film": 0.04, "ceramic": 0.06}, "contact_angle_degrees": 152, "metal_surface_energy_J_per_m2": 3.91, "ceramic_surface_energy_mean_of_both_faces_J_per_m2": 0.19, "first_layer_above_highest_ceramic_atom_angstrom": 2.67, "first_layer_to_nearest_ceramic_atom": {"W–Br": {"least_angstrom": 2.92, "mean_angstrom": 3.65, "film_atoms": 18, "film_atoms_near_the_least": 5, "near_means_within_angstrom": 0.35}, "W–K": {"least_angstrom": 3.48, "mean_angstrom": 3.86, "film_atoms": 18, "film_atoms_near_the_least": 8, "near_means_within_angstrom": 0.35}}, "in_the_top_angstrom_of_a_cell_of_the_bare_face": "1 Br and 1 K", "area_angstrom2": 128.2, "film_principal_strains": [0.0109, -0.0031], "angle_as_laid_between_film_shortest_in_plane_bond_and_face_shortest_repeat_degrees": 21.8, "k_mesh": [3, 2, 1], "electron_barrier_with_HSE06_edges_eV": 1.96, "ceramic_HSE06_gap_on_its_mesh_eV": 5.69, "barrier_range_over_the_middle_atoms_eV": 0.54, "barrier_definition": "The bulk's HSE06 conduction edge, lined up on the electrostatic potential at the slab's middle atoms, less the slab's r²SCAN+rVV10 Fermi level. The range is the span of those atoms' line-ups. That span is between single sites of a thin, relaxed slab, and isn't the mean's error. In 173 test designs the innermost atoms alone moved the mean by at most about 0.25 eV.", "bulk_HSE06_and_r2SCAN_edges_seconds_on_16_CPUs": 6, "crystals": ["KBr is indexed in Fm-3m, with a = 6.537 Å, as DFT relaxed it. It started from the Crystallography Open Database's entry 9008650, which PET-MAD relaxed first."], "structure_relaxed_by_PET_MAD": {"cell_angstrom": [[4.622, 9.244, 0.0], [-9.244, 9.244, 0.0], [0.0, 0.0, 27.594]], "elements": ["Br", "Br", "Br", "Br", "Br", "Br", "K", "K", "K", "K", "K", "K", "Br", "Br", "Br", "Br", "Br", "Br", "K", "K", "K", "K", "K", "K", "Br", "Br", "Br", "Br", "Br", "Br", "K", "K", "K", "K", "K", "K", "W", "W", "W", "W", "W", "W", "W", "W", "W", "W", "W", "W", "W", "W", "W", "W", "W", "W", "W", "W", "W", "W", "W", "W", "W", "W", "W", "W", "W", "W", "W", "W", "W", "W", "W", "W", "W", "W", "W", "W", "W", "W", "W", "W", "W", "W", "W", "W", "W", "W", "W", "W", "W", "W", "W", "W", "W", "W", "W", "W", "W", "W", "W", "W", "W", "W", "W", "W", "W", "W", "W", "W"], "positions_angstrom": [[-2.311, 6.929, 5.5], [-2.311, 11.551, 5.5], [-2.311, 16.173, 5.5], [-6.933, 11.551, 5.5], [2.312, 6.929, 5.5], [2.312, 11.551, 5.5], [0.002, 13.861, 5.517], [-4.62, 9.239, 5.517], [-4.62, 13.861, 5.517], [-4.62, 18.483, 5.517], [0.002, 4.617, 5.517], [0.002, 9.239, 5.517], [-4.622, 4.622, 8.8], [-4.622, 9.244, 8.8], [-4.622, 13.866, 8.8], [0.0, 0.0, 8.8], [0.0, 4.622, 8.8], [0.0, 9.244, 8.8], [-2.311, 6.933, 8.8], [-2.311, 11.555, 8.8], [-6.933, 6.933, 8.8], [-6.933, 11.555, 8.8], [2.311, 6.933, 8.8], [-2.311, 2.311, 8.8], [-2.286, 6.946, 11.836], [-2.279, 11.323, 12.788], [-2.363, 16.202, 12.194], [-6.94, 11.484, 12.78], [2.41, 6.664, 12.188], [2.423, 11.504, 12.222], [-4.526, 4.66, 12.137], [-4.604, 9.068, 12.146], [-4.509, 13.744, 12.147], [-9.322, 9.132, 12.111], [-0.079, 4.661, 12.118], [0.132, 9.046, 12.12], [-5.012, 17.656, 15.506], [-5.797, 20.734, 15.398], [-8.377, 21.752, 15.496], [-4.022, 22.785, 15.522], [-6.566, 23.806, 15.49], [-9.132, 24.818, 15.496], [-11.711, 25.844, 15.357], [-2.206, 24.835, 15.359], [-4.772, 25.853, 15.492], [-7.339, 26.849, 15.495], [-9.881, 27.884, 15.528], [-3.259, 19.701, 15.394], [-2.992, 27.903, 15.504], [-5.527, 28.954, 15.43], [-8.129, 29.94, 15.397], [-10.648, 30.972, 15.394], [-10.921, 22.79, 15.502], [-8.896, 33.024, 15.51], [-4.644, 16.095, 17.622], [-5.403, 19.183, 17.621], [-7.979, 20.202, 17.631], [-3.612, 21.224, 17.612], [-6.183, 22.253, 17.631], [-8.75, 23.283, 17.648], [-11.325, 24.312, 17.62], [-1.818, 23.287, 17.613], [-4.369, 24.312, 17.634], [-6.954, 25.34, 17.643], [-9.541, 26.365, 17.635], [-12.091, 27.39, 17.613], [-2.584, 26.362, 17.621], [-5.159, 27.395, 17.638], [-7.719, 28.423, 17.626], [-10.297, 29.452, 17.616], [-5.94, 30.469, 17.623], [-8.511, 31.494, 17.624], [-5.03, 17.634, 19.859], [-5.8, 20.715, 19.859], [-8.368, 21.742, 19.859], [-4.003, 22.77, 19.859], [-6.571, 23.797, 19.859], [-9.139, 24.824, 19.859], [-11.706, 25.851, 19.859], [-2.206, 24.824, 19.859], [-4.773, 25.851, 19.859], [-7.341, 26.878, 19.859], [-9.909, 27.905, 19.859], [-3.233, 19.688, 19.859], [-2.976, 27.905, 19.859], [-5.544, 28.932, 19.859], [-8.111, 29.96, 19.859], [-10.679, 30.987, 19.859], [-10.936, 22.77, 19.859], [-8.882, 33.041, 19.859], [-4.645, 16.093, 22.094], [-5.415, 19.175, 22.094], [-7.983, 20.202, 22.094], [-3.618, 21.229, 22.094], [-6.186, 22.256, 22.094], [-8.753, 23.283, 22.094], [-11.321, 24.31, 22.094], [-1.82, 23.283, 22.094], [-4.388, 24.31, 22.094], [-6.956, 25.338, 22.094], [-9.524, 26.365, 22.094], [-12.092, 27.392, 22.094], [-2.591, 26.365, 22.094], [-5.158, 27.392, 22.094], [-7.726, 28.419, 22.094], [-10.294, 29.446, 22.094], [-5.929, 30.473, 22.094], [-8.497, 31.5, 22.094]]}, "structure_relaxed_by_DFT": {"cell_angstrom": [[4.622, 9.244, 0.0], [-9.244, 9.244, 0.0], [0.0, 0.0, 27.594]], "elements": ["Br", "Br", "Br", "Br", "Br", "Br", "K", "K", "K", "K", "K", "K", "Br", "Br", "Br", "Br", "Br", "Br", "K", "K", "K", "K", "K", "K", "Br", "Br", "Br", "Br", "Br", "Br", "K", "K", "K", "K", "K", "K", "W", "W", "W", "W", "W", "W", "W", "W", "W", "W", "W", "W", "W", "W", "W", "W", "W", "W", "W", "W", "W", "W", "W", "W", "W", "W", "W", "W", "W", "W", "W", "W", "W", "W", "W", "W", "W", "W", "W", "W", "W", "W", "W", "W", "W", "W", "W", "W", "W", "W", "W", "W", "W", "W", "W", "W", "W", "W", "W", "W", "W", "W", "W", "W", "W", "W", "W", "W", "W", "W", "W", "W"], "positions_angstrom": [[-2.311, 6.929, 5.5], [-2.311, 11.551, 5.5], [-2.311, 16.173, 5.5], [-6.933, 11.551, 5.5], [2.312, 6.929, 5.5], [2.312, 11.551, 5.5], [0.002, 13.861, 5.517], [-4.62, 9.239, 5.517], [-4.62, 13.861, 5.517], [-4.62, 18.483, 5.517], [0.002, 4.617, 5.517], [0.002, 9.239, 5.517], [-4.622, 4.622, 8.8], [-4.622, 9.244, 8.8], [-4.622, 13.866, 8.8], [0.0, 0.0, 8.8], [0.0, 4.622, 8.8], [0.0, 9.244, 8.8], [-2.311, 6.933, 8.8], [-2.311, 11.555, 8.8], [-6.933, 6.933, 8.8], [-6.933, 11.555, 8.8], [2.311, 6.933, 8.8], [-2.311, 2.311, 8.8], [-2.284, 6.958, 11.917], [-2.38, 11.466, 12.678], [-2.351, 16.214, 12.198], [-6.931, 11.501, 12.773], [2.335, 6.71, 12.248], [2.331, 11.496, 11.939], [-4.542, 4.632, 12.074], [-4.615, 9.121, 12.094], [-4.556, 13.824, 12.101], [-9.337, 9.165, 12.083], [-0.097, 4.596, 12.076], [0.082, 9.146, 12.068], [-5.027, 17.656, 15.487], [-5.796, 20.736, 15.432], [-8.366, 21.746, 15.471], [-4.011, 22.79, 15.504], [-6.568, 23.803, 15.46], [-9.127, 24.812, 15.476], [-11.709, 25.838, 15.357], [-2.203, 24.847, 15.35], [-4.773, 25.86, 15.472], [-7.333, 26.854, 15.466], [-9.885, 27.882, 15.507], [-3.241, 19.703, 15.395], [-2.971, 27.923, 15.476], [-5.524, 28.945, 15.45], [-8.118, 29.935, 15.377], [-10.656, 30.978, 15.393], [-10.926, 22.771, 15.478], [-8.888, 33.035, 15.494], [-4.643, 16.096, 17.601], [-5.4, 19.185, 17.604], [-7.98, 20.203, 17.614], [-3.607, 21.226, 17.599], [-6.18, 22.259, 17.613], [-8.751, 23.284, 17.618], [-11.322, 24.313, 17.599], [-1.813, 23.29, 17.6], [-4.372, 24.318, 17.607], [-6.952, 25.34, 17.616], [-9.534, 26.362, 17.612], [-12.092, 27.388, 17.595], [-2.584, 26.365, 17.603], [-5.154, 27.396, 17.611], [-7.724, 28.421, 17.607], [-10.29, 29.454, 17.596], [-5.935, 30.472, 17.605], [-8.507, 31.493, 17.602], [-5.027, 17.636, 19.84], [-5.798, 20.717, 19.84], [-8.366, 21.744, 19.84], [-4.0, 22.771, 19.84], [-6.568, 23.798, 19.84], [-9.136, 24.825, 19.84], [-11.704, 25.853, 19.84], [-2.203, 24.825, 19.84], [-4.77, 25.853, 19.84], [-7.338, 26.88, 19.84], [-9.906, 27.907, 19.84], [-3.23, 19.69, 19.84], [-2.973, 27.907, 19.84], [-5.541, 28.934, 19.84], [-8.109, 29.961, 19.84], [-10.676, 30.988, 19.84], [-10.933, 22.771, 19.84], [-8.879, 33.042, 19.84], [-4.642, 16.095, 22.076], [-5.412, 19.176, 22.076], [-7.98, 20.203, 22.076], [-3.615, 21.23, 22.076], [-6.183, 22.258, 22.076], [-8.751, 23.285, 22.076], [-11.318, 24.312, 22.076], [-1.818, 23.285, 22.076], [-4.385, 24.312, 22.076], [-6.953, 25.339, 22.076], [-9.521, 26.366, 22.076], [-12.089, 27.393, 22.076], [-2.588, 26.366, 22.076], [-5.156, 27.393, 22.076], [-7.724, 28.42, 22.076], [-10.291, 29.448, 22.076], [-5.926, 30.475, 22.076], [-8.494, 31.502, 22.076]]}, "notes_on_the_results": {"warnings": ["The ceramic's top, from which the height is taken, is at its highest Br, and 0.68 Å above the bare face's. Of the atoms in its outer 1 Å, 4 of 6 Br have risen by 0.10 to 0.68 Å and 2 of 6 Br have sunk by 0.16 to 0.18 Å. The rest have kept their heights within 0.1 Å.", "The ceramic itself would cleave for less than the work of adhesion, at 0.37 J/m²."]}, "run_times": ["search of a film's placings with PET-MAD (108 atoms): 58 s on 16 vCPUs (Intel Xeon).", "r²SCAN+rVV10 relaxation of a slab, 5 runs (36 to 108 atoms): 19 to 274 s each on 16 vCPUs (AMD EPYC, Intel Xeon).", "r²SCAN+rVV10 levels of a slab (108 atoms): 76 s on 16 vCPUs (Intel Xeon)."]}